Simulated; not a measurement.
{"material": "Al0.75Sc0.25N with Mg on 4.17% of the cation sites and Zr on 4.17% of the cation sites, stress-free", "series": ["Wurtzites with 2 Mg on cation sites and 2 Zr on cation sites, in a cell of 48 formula units, stress-free: the host changes", "Al0.75Sc0.25N with 2 Mg on cation sites and 2 X on cation sites, in a cell of 48 formula units, stress-free: the element X changes", "Al0.75Sc0.25N with n Mg on cation sites and n Zr on cation sites, in a cell of 48 formula units, stress-free: the number n changes", "Al0.75Sc0.25N with 2 X on cation sites and 2 Zr on cation sites, in a cell of 48 formula units, stress-free: the element X changes"], "method": "Plane-wave PAW DFT in our DFT code, with static nuclei, in a neutral periodic cell of 48 formula units, Al32Sc12Zr2Mg2N48. Structures were searched with the learned potential PET-MAD, which also proposed the steps, and relaxed on r²SCAN+rVV10's forces at the k-point (¼, ¼, ¼). Values in r²SCAN, PBEsol and LDA are each relaxed again in that functional, on its own lattice, and HSE06's are single points on the r²SCAN+rVV10 structures. Energies, gaps and charges are taken on four k-points that include Γ, after a search for lower electronic states, which also tries spin in the main method, and in the others if the gap is narrow. A gap is between the last filled and the first empty level there, a defect's included. The smooth cutoff is centred at 570 eV, or 510 eV in HSE06. The cell's size and c/a are free, and it keeps its hexagonal shape. The cations are in one fixed quasi-random arrangement. Coordinations are Hoppe's effective ones, with their weighted bond lengths. The dopants' and vacancies' sites aren't searched again in the reversed state, so it can differ in energy. Uniform reversal is a climbing elastic band on which the columns of atoms along c are held in step. The atoms are otherwise free. A barrier is its top over the starting state. That top wasn't tested for a second unstable direction, so a lower way may lie beside it. The polarisation is half the charge that a reversal moves along c, by Berry phases. Those phases, and the images' and the reversed state's energies, are at (¼, ¼, ¼). The steepest slope is the field along c at which the band's own path would run downhill throughout. Nothing is relaxed in a field, so it only estimates the intrinsic coercive field. Real films switch by nuclei and moving walls, at lower fields. The free path holds no atoms, and its barrier depends on the cell's size. It was searched with PET-MAD, on which its way between the saddles rests. The other methods have only the saddle that is highest in the main one.", "known_errors": ["The checks against measurements give mean differences, for r²SCAN+rVV10 unless another method is named. Our marks were set beforehand. A value's is in brackets, and changes between compositions or stresses have to be within 50% of their size, with 80% going the right way.", "The polarisation, against the remanent one of AlScN, AlBN, AlYN, AlGdN, GaScN and ZnMgO films: 7% off on 15 values (mark 10%); the changes are 37% off; 6 of 6 go the right way. This met our marks.", "The steepest slope of a uniform reversal's energy against its polarisation, in stress-free cells, against alloy films' coercive fields: 4.0 times as large on 9 values (mark 50%). This missed our marks. In clamped AlScN it's 6 times. Films switch by nuclei and moving walls.", "That slope's relative changes, against those of coercive fields: the changes are 39% off; 12 of 14 go the right way. This met our marks.", "Barriers have no measured values. Other dopants weren't checked, nor the effects of vacancies.", "VASP's r²SCAN+rVV10 differs by 1% on 6 barriers (of 228 meV per formula unit on average).", "In undoped crystals, on 24 barriers (of 409 meV per formula unit on average), the differences from the RPA are 3% for r²SCAN+rVV10, 4% for r²SCAN, 8% for PBEsol, 4% for LDA and 2% for HSE06.", "The free path is searched twice, the second time harder, and the lower sound one is kept. ", "Our DFT code warns that the Berry phases' mesh is coarse, but 2×2×4 k-points changed 7 polarisations by 0.2% at most.", "Another quasi-random arrangement of the dopants changed 12 uniform barriers by 4% on average, and 19 meV per formula unit at most."], "starting_state": {"r²SCAN+rVV10": {"a_A": 3.256, "c_A": 5.006, "c_over_a": 1.537, "mean_u": 0.3937, "least_and_most_buckling_of_a_column_A": [0.32, 0.63], "volume_per_cation_site_A3": 22.98, "by_element": {"Al": {"coordination": 4.0, "bond_A": 1.904, "bader_charge_e": 2.49}, "Zr": {"coordination": 4.0, "bond_A": 2.057, "bader_charge_e": 2.28}, "Sc": {"coordination": 4.0, "bond_A": 2.079, "bader_charge_e": 1.89}, "Mg": {"coordination": 4.0, "bond_A": 2.065, "bader_charge_e": 1.69}, "N": {"coordination": 3.8, "bond_A": 1.944, "bader_charge_e": -2.3}}}, "gap_eV": {"r²SCAN+rVV10": 3.35, "HSE06": 4.17}}, "uniform_reversal": {"by the layered hexagonal structure": {"motion": "Each buckled layer flattens, and buckles the other way.", "barrier_meV_per_formula_unit": {"r²SCAN+rVV10": 89.3, "r²SCAN": 98.2, "PBEsol": 60.2, "LDA": 54.6, "HSE06": 86.4}, "polarisation_uC_per_cm2": {"r²SCAN+rVV10": 111.3, "r²SCAN": 112.0, "PBEsol": 109.4, "LDA": 109.8}, "steepest_slope_as_a_field_there_and_back_MV_per_cm": {"r²SCAN+rVV10": [13.2, 12.0], "r²SCAN": [14.3, 13.2], "PBEsol": [9.6, 8.7], "LDA": [9.0, 8.1]}, "reversed_state's_energy_meV_per_formula_unit": {"r²SCAN+rVV10": 11.9, "r²SCAN": 11.7, "PBEsol": 10.5, "LDA": 11.0}, "r²SCAN+rVV10": {"anions'_mean_travel_against_the_cations_A": 1.06, "effective_charge_of_an_anion_over_that_travel_e": -3.01, "images": {"charge_switched_uC_per_cm2": [0.0, 7.4, 17.1, 31.2, 51.1, 77.9, 113.6, 147.4, 172.7, 191.5, 204.7, 214.8, 222.6], "energy_meV_per_formula_unit": [0.0, 6.5, 23.4, 49.5, 75.1, 85.9, 82.7, 88.9, 78.8, 56.5, 34.4, 18.2, 11.9], "largest_force_left_eV_per_A": 0.06}}, "top": {"r²SCAN+rVV10": {"a_A": 3.399, "c_A": 4.397, "c_over_a": 1.293, "mean_u": 0.5314, "least_and_most_buckling_of_a_column_A": [-0.16, -0.08], "volume_per_cation_site_A3": 22.0, "by_element": {"Al": {"coordination": 4.2, "bond_A": 1.945, "bader_charge_e": 2.51}, "Zr": {"coordination": 4.7, "bond_A": 2.089, "bader_charge_e": 2.31}, "Sc": {"coordination": 4.7, "bond_A": 2.106, "bader_charge_e": 1.89}, "Mg": {"coordination": 4.7, "bond_A": 2.109, "bader_charge_e": 1.7}, "N": {"coordination": 4.2, "bond_A": 1.988, "bader_charge_e": -2.31}}}, "gap_eV": {"r²SCAN+rVV10": 2.18, "HSE06": 2.98}}}}, "lowest_free_path_found": {"search": "PET-MAD relaxed 10 paths, towards 1 reversed state. The one that was kept, by its r²SCAN+rVV10 top, began as the route by the layered hexagonal structure, taken by single columns. It has 20 high summits in PET-MAD, of which r²SCAN+rVV10 refined 1.", "barrier_meV_per_formula_unit": {"r²SCAN+rVV10": 67.6, "r²SCAN": 65.4, "PBEsol": 61.7, "HSE06": 63.8}, "r²SCAN+rVV10": {"barrier_eV_per_cell": 3.24, "barrier_over_the_lowest_uniform_one": 0.76, "columns_at_the_top": {"under a fifth of the way": 5, "on their way": 2, "over four fifths of the way": 17}}, "top": {"r²SCAN+rVV10": {"a_A": 3.284, "c_A": 4.971, "c_over_a": 1.514, "mean_u": 0.5495, "least_and_most_buckling_of_a_column_A": [-0.61, 0.57], "volume_per_cation_site_A3": 23.21, "by_element": {"Al": {"coordination": 3.9, "bond_A": 1.901, "bader_charge_e": 2.49}, "Zr": {"coordination": 3.9, "bond_A": 2.057, "bader_charge_e": 2.3}, "Sc": {"coordination": 4.0, "bond_A": 2.079, "bader_charge_e": 1.89}, "Mg": {"coordination": 3.9, "bond_A": 2.065, "bader_charge_e": 1.7}, "N": {"coordination": 3.7, "bond_A": 1.941, "bader_charge_e": -2.3}}}, "gap_eV": {"r²SCAN+rVV10": 3.16, "HSE06": 3.95}}}, "changes": {"from": "AlN with Sc on 25% of the cation sites, stress-free", "the barrier to uniform reversal by the layered hexagonal structure, in meV per formula unit": {"r²SCAN+rVV10": -28.1, "r²SCAN": -28.6, "PBEsol": -25.2, "LDA": -25.2, "HSE06": -28.9, "methods_agree_on_the_sign": "yes"}, "the barrier on the lowest free path found, in meV per formula unit": {"r²SCAN+rVV10": -7.6, "r²SCAN": -7.8, "PBEsol": -9.7, "HSE06": -8.5, "methods_agree_on_the_sign": "yes among these, but there is no value in LDA"}, "the polarisation that reverses by the layered hexagonal structure, in μC/cm²": {"r²SCAN+rVV10": -5.6, "r²SCAN": -5.3, "PBEsol": -6.2, "LDA": -6.8, "methods_agree_on_the_sign": "yes"}}, "r²SCAN+rVV10_structure_at_the_top_by_the_layered_hexagonal_structure": {"cell_A": [[10.198, 0.0, 0.0], [0.0, 11.776, 0.0], [0.0, 0.0, 8.794]], "fractional_positions": {"Al": "0.9968 0.0014 0.9640; 0.1572 0.2458 0.9794; 0.9977 0.1601 0.2184; 0.1668 0.4117 0.2082; 0.9964 0.9995 0.4648; 0.1597 0.2487 0.4522; 0.9962 0.1577 0.7113; 0.9971 0.5028 0.9883; 0.1597 0.9216 0.2186; 0.9991 0.5023 0.4427; 0.1599 0.7527 0.4569; 0.9944 0.6745 0.7091; 0.1580 0.9166 0.7098; 0.3310 0.1694 0.2137; 0.4990 0.4130 0.2085; 0.5050 0.2494 0.4597; 0.3351 0.5000 0.9683; 0.5066 0.7513 0.9571; 0.5022 0.9201 0.2183; 0.5063 0.7550 0.4712; 0.5064 0.9186 0.7105; 0.8401 0.2416 0.9649; 0.6715 0.1613 0.2245; 0.6716 0.9976 0.4602; 0.8358 0.2419 0.4652; 0.6706 0.1577 0.7060; 0.8349 0.7528 0.9619; 0.8387 0.9188 0.2208; 0.6667 0.5023 0.4565; 0.8353 0.7541 0.4663; 0.6735 0.6765 0.7113; 0.8354 0.9180 0.7080", "Zr": "0.1561 0.4153 0.7261; 0.8327 0.4171 0.7203", "Sc": "0.1546 0.7513 0.9739; 0.3285 0.9965 0.9696; 0.5070 0.2474 0.9764; 0.3321 0.9984 0.4650; 0.3308 0.1674 0.7179; 0.5088 0.4164 0.7240; 0.3370 0.6709 0.2177; 0.3345 0.4952 0.4622; 0.3326 0.6768 0.7158; 0.6742 0.9947 0.9718; 0.8311 0.4062 0.2154; 0.6691 0.6755 0.2178", "Mg": "0.9960 0.6715 0.2214; 0.6676 0.5091 0.9760", "N": "0.9990 0.0019 0.2362; 0.1611 0.2476 0.2250; 0.0024 0.1635 0.4801; 0.1505 0.4095 0.4786; 0.9976 0.9993 0.7281; 0.1476 0.2423 0.7418; 0.9976 0.1622 0.9852; 0.1643 0.4165 0.9834; 0.0098 0.4947 0.2247; 0.1669 0.7629 0.2330; 0.9996 0.6631 0.4834; 0.1525 0.9138 0.4795; 0.9952 0.5161 0.7411; 0.1518 0.7580 0.7277; 0.9830 0.6609 0.9777; 0.1513 0.9241 0.9855; 0.3323 0.0040 0.2293; 0.5025 0.2461 0.2341; 0.3297 0.1816 0.4749; 0.5133 0.4106 0.4800; 0.3315 0.9885 0.7260; 0.5157 0.2400 0.7297; 0.3215 0.1737 0.9870; 0.4930 0.4205 0.9830; 0.3313 0.4854 0.2270; 0.5006 0.7650 0.2421; 0.3329 0.6759 0.4789; 0.5126 0.9170 0.4810; 0.3305 0.4987 0.7348; 0.5136 0.7594 0.7227; 0.3449 0.6636 0.9770; 0.4997 0.9074 0.9846; 0.6690 0.9988 0.2350; 0.8360 0.2334 0.2422; 0.6678 0.1628 0.4750; 0.8362 0.4150 0.4766; 0.6706 0.9981 0.7257; 0.8334 0.2342 0.7238; 0.6842 0.1675 0.9915; 0.8463 0.4033 0.9778; 0.6559 0.4955 0.2346; 0.8347 0.7648 0.2437; 0.6691 0.6667 0.4850; 0.8347 0.9209 0.4815; 0.6732 0.5164 0.7284; 0.8351 0.7573 0.7201; 0.6704 0.6835 0.9747; 0.8486 0.9110 0.9831"}}, "notes_on_the_results": {"doubts": ["In LDA no saddle was found near the free path's top, so it has no value there."]}, "run_times": ["one route's r²SCAN+rVV10 relaxations and elastic bands in our DFT code, with starts and steps from PET-MAD (96 atoms): 648 s on 8 vCPUs (AMD EPYC 9755).", "a search for paths with PET-MAD, and its r²SCAN+rVV10 saddles in our DFT code, 2 runs (96 atoms): 2,791 to 4,689 s each on 16 vCPUs (AMD EPYC 9755, Intel Xeon 6975P-C).", "r²SCAN+rVV10 single points in our DFT code, with a search for lower electronic states and Bader charges (96 atoms): 680 s on 8 vCPUs (AMD EPYC 9755).", "the phases, bands and saddle relaxed again in r²SCAN, in our DFT code, with steps from PET-MAD (96 atoms): 573 s on 8 vCPUs (AMD EPYC 9755).", "r²SCAN single points in our DFT code, with a search for lower electronic states (96 atoms): 326 s on 8 vCPUs (AMD EPYC 9755).", "the phases, bands and saddle relaxed again in PBEsol, in our DFT code, with steps from PET-MAD (96 atoms): 464 s on 8 vCPUs (AMD EPYC 9755).", "PBEsol single points in our DFT code, with a search for lower electronic states (96 atoms): 101 s on 8 vCPUs (AMD EPYC 9755).", "the phases, bands and saddle relaxed again in LDA, in our DFT code, with steps from PET-MAD (96 atoms): 469 s on 8 vCPUs (AMD EPYC 9755).", "LDA single points in our DFT code, with a search for lower electronic states (96 atoms): 67 s on 8 vCPUs (AMD EPYC 9755).", "HSE06 single points in our DFT code, with a search for lower electronic states (96 atoms): 39 s on one H100.", "r²SCAN+rVV10 single points in our DFT code, with a search for lower electronic states and Berry phases (96 atoms): 466 s on 8 vCPUs (AMD EPYC 9755).", "r²SCAN single points in our DFT code, with a search for lower electronic states and Berry phases (96 atoms): 423 s on 8 vCPUs (AMD EPYC 9755).", "PBEsol single points in our DFT code, with a search for lower electronic states and Berry phases (96 atoms): 102 s on 8 vCPUs (AMD EPYC 9755).", "LDA single points in our DFT code, with a search for lower electronic states and Berry phases (96 atoms): 95 s on 8 vCPUs (AMD EPYC 9755)."]}